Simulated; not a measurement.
{"material": "amorphous Ti₃₀Sc₂₅Ta₂₃Al₂₂ oxide", "family": "amorphous high-κ oxides", "design": {"base": "Ti", "second": "Sc", "second_percent": 25, "third": "Ta", "third_percent": 23, "fourth": "Al", "fourth_percent": 22, "nitrogen": 0}, "nominal_atomic_percent": {"Al": 7.64, "O": 65.28, "Sc": 8.68, "Ta": 7.99, "Ti": 10.42}, "method": "One cell of this glass, which learned potentials quenched from the melt and DFT then relaxed. One cell's values scatter about the glass's. Springs kept the hot anions from pairing. So fast a quench leaves more disorder than a real glass has, and the composition may really crystallise or unmix. VASP then calculated the cells in r²SCAN+rVV10 at one k-point, without spin. A cell counts as relaxed if no force is over 0.15 eV/Å. A learned potential proposes how the ions follow a strain or a field, and directions in which it slides are pinned. That can leave one cell's modulus a fifth too high. The moduli are Voigt's averages, an upper bound. Neighbours are counted within 1.32 times the cation's usual distance to its three nearest anions, and their means are over the cations. The mean bond length averages each kind of bond's median. The formation energy is from the elements' crystals and molecules, whose runs had their own cutoff and k-meshes, with no correction. The electrons' responses are plain r²SCAN's. The spectrum is of independent electrons on a finer mesh, with the empty bands raised by HSE06's shift. Tauc's line is fitted where α is 30,000 to 200,000 per cm, and no gap is given where it ends well below the cells' lowest transitions. The index is at 633 nm, from ε∞ in a finite field, with that spectrum's dispersion.", "check_against_measurements": {"summary": "Against measurements on dense films and bulk glasses of oxides and oxynitrides, this method's mean error, and its root-mean-square error in a change, were: density 1% low and 5% (45 cases); Young's modulus 18% low and 21% (29 cases); index 1% high and 3% (34 cases); dielectric constant κ 3% low and 37% (76 cases); Tauc gap 13% low and 23% (31 cases, and 1 with no value). Over amorphous materials of all sorts, they were 1% high and 2% for 50 bond lengths, and 1% high and 13% for 53 coordination numbers. No formation energy or thermal conductivity was compared.", "properties": {"density": {"bar": "met", "least_change_taken_as_resolved": "12%"}, "Young's modulus": {"bar": "missed, with an error in a change of 21% (23% among films), against a bar of 11% and 64% for predicting no change", "least_change_taken_as_resolved": "26%"}, "refractive index": {"bar": "missed, with an error in a change of 4.1% among films, against a bar of 3.5% and 19% for predicting no change", "least_change_taken_as_resolved": "7%"}, "dielectric constant κ": {"bar": "missed, with an error in a change of 37% (45% among films), against a bar of 15% and 90% for predicting no change", "least_change_taken_as_resolved": "57%"}, "Tauc gap": {"bar": "missed, with an error in a change of 23%, against a bar of 9% and 39% for predicting no change", "least_change_taken_as_resolved": "26%"}, "mean bond length": {"bar": "missed, with an error in a change of 2.7% among films, against a bar of 2% and 22% for predicting no change", "least_change_taken_as_resolved": "4%"}, "mean coordination number": {"bar": "missed, with an error in a change of 13% (15% among films), against a bar of 10% and 69% for predicting no change", "least_change_taken_as_resolved": "17%"}}}, "atoms_in_the_cell": {"Al": 7, "O": 64, "Sc": 9, "Ta": 8, "Ti": 10}, "density_g_per_cm3": 5.068, "youngs_modulus_gpa": 104.824, "mean_coordination": 5.471, "mean_bond_length_angstrom": 1.968, "formation_energy_ev_per_atom": -3.316, "bulk_modulus_gpa": 106.611, "shear_modulus_gpa": 39.227, "failures": [], "structure_from_the_learned_potential": {"cubic_cell_side_angstrom": 10.53, "positions_angstrom": {"Al": [[2.231, 10.496, 1.829], [2.799, 2.986, 10.454], [5.683, 3.519, 1.422], [2.013, 7.569, 0.127], [4.379, 6.69, 5.514], [8.752, 4.304, 2.11], [2.279, 0.324, 9.621]], "O": [[1.511, 9.353, 3.063], [5.868, 9.259, 4.358], [7.373, 9.409, 6.317], [8.373, 5.279, 3.643], [9.708, 2.023, 0.914], [8.433, 9.869, 10.167], [9.2, 10.444, 2.662], [9.513, 5.493, 8.536], [4.985, 7.732, 0.552], [1.308, 1.257, 3.021], [5.888, 6.1, 8.615], [2.801, 6.847, 1.557], [6.117, 6.231, 5.644], [8.908, 4.77, 0.334], [1.019, 3.299, 9.77], [7.087, 1.007, 4.317], [1.557, 4.241, 7.443], [4.669, 2.939, 0.083], [10.475, 4.812, 2.161], [7.44, 4.349, 8.391], [1.618, 9.903, 5.967], [5.386, 3.481, 5.277], [8.267, 8.305, 3.501], [3.989, 8.193, 6.3], [8.817, 0.252, 7.75], [2.742, 2.272, 6.32], [7.243, 3.439, 2.213], [4.018, 5.469, 6.762], [7.14, 1.812, 9.599], [3.685, 6.669, 3.928], [2.917, 1.956, 8.86], [9.71, 9.783, 5.089], [6.37, 5.014, 0.319], [2.092, 9.348, 0.307], [9.777, 2.68, 8.132], [3.122, 9.846, 8.42], [10.037, 5.019, 6.165], [0.827, 6.324, 10.288], [4.265, 0.745, 4.891], [0.378, 6.96, 4.116], [5.362, 0.937, 7.339], [9.342, 2.921, 3.61], [6.06, 9.093, 8.364], [7.61, 3.887, 6.077], [4.846, 0.314, 10.171], [4.585, 4.668, 2.236], [5.067, 3.293, 7.821], [5.249, 2.069, 2.552], [2.354, 1.276, 0.623], [3.074, 7.28, 9.174], [1.366, 6.71, 7.081], [6.615, 9.889, 1.962], [10.526, 8.692, 7.625], [9.995, 8.247, 1.649], [8.324, 7.501, 8.471], [2.194, 4.16, 1.232], [3.238, 4.696, 9.462], [0.712, 0.63, 8.691], [0.429, 1.602, 6.185], [7.719, 7.379, 0.488], [3.892, 9.988, 2.417], [8.722, 7.146, 5.831], [6.208, 6.861, 3.018], [1.966, 4.434, 4.082]], "Sc": [[9.074, 1.347, 9.596], [4.531, 9.008, 9.62], [7.196, 3.052, 4.204], [2.237, 8.555, 7.266], [4.644, 5.908, 10.283], [4.613, 7.909, 2.489], [2.056, 0.961, 4.921], [0.045, 4.941, 4.214], [5.306, 9.693, 6.359]], "Ta": [[8.22, 8.981, 1.303], [10.425, 8.604, 3.489], [7.713, 5.852, 9.745], [2.908, 5.235, 2.693], [6.006, 4.722, 7.061], [1.319, 2.447, 7.842], [9.905, 6.882, 7.192], [5.395, 0.359, 3.157]], "Ti": [[10.406, 10.434, 6.811], [7.819, 9.252, 8.271], [10.046, 1.56, 2.573], [7.809, 9.835, 4.621], [0.426, 4.694, 0.33], [5.408, 1.741, 9.272], [7.42, 6.685, 4.25], [9.01, 4.056, 7.332], [2.637, 5.573, 8.004], [4.55, 2.185, 6.256]]}}, "structure_relaxed_by_dft": {"cubic_cell_side_angstrom": 10.51, "positions_angstrom": {"Al": [[2.219, 10.469, 1.819], [2.81, 2.955, 10.436], [5.689, 3.521, 1.423], [1.976, 7.536, 0.142], [4.362, 6.646, 5.532], [8.75, 4.292, 2.08], [2.295, 0.306, 9.591]], "O": [[1.486, 9.319, 3.023], [5.828, 9.24, 4.353], [7.335, 9.413, 6.326], [8.363, 5.272, 3.608], [9.685, 2.178, 0.922], [8.465, 9.868, 10.132], [9.249, 10.44, 2.506], [9.485, 5.498, 8.511], [4.916, 7.683, 0.607], [1.321, 1.267, 3.003], [5.883, 6.096, 8.618], [2.694, 6.838, 1.613], [6.101, 6.206, 5.637], [8.917, 4.813, 0.342], [1.038, 3.249, 9.745], [7.087, 1.005, 4.306], [1.521, 4.251, 7.461], [4.675, 2.913, 0.093], [10.486, 4.755, 2.174], [7.439, 4.327, 8.39], [1.623, 9.936, 5.937], [5.383, 3.476, 5.26], [8.244, 8.325, 3.466], [3.966, 8.161, 6.283], [8.804, 0.282, 7.719], [2.751, 2.294, 6.33], [7.254, 3.412, 2.206], [4.005, 5.442, 6.785], [7.135, 1.797, 9.586], [3.682, 6.594, 3.944], [2.954, 1.934, 8.842], [9.673, 9.807, 5.029], [6.394, 4.973, 0.314], [2.077, 9.317, 0.292], [9.77, 2.673, 8.134], [3.143, 9.807, 8.389], [10.0, 5.041, 6.152], [0.836, 6.259, 10.24], [4.267, 0.761, 4.897], [0.414, 6.91, 4.108], [5.371, 0.932, 7.343], [9.336, 2.9, 3.66], [6.052, 9.063, 8.368], [7.601, 3.884, 6.075], [4.832, 0.276, 10.162], [4.567, 4.745, 2.1], [5.079, 3.282, 7.824], [5.226, 2.115, 2.586], [2.344, 1.261, 0.614], [3.06, 7.246, 9.186], [1.352, 6.709, 7.084], [6.623, 9.92, 1.968], [10.486, 8.704, 7.548], [9.953, 8.154, 1.655], [8.312, 7.503, 8.41], [2.185, 4.107, 1.233], [3.238, 4.662, 9.461], [0.735, 0.621, 8.652], [0.424, 1.643, 6.155], [7.672, 7.409, 0.431], [3.877, 9.981, 2.421], [8.703, 7.194, 5.762], [6.195, 6.872, 3.015], [1.959, 4.351, 4.074]], "Sc": [[9.066, 1.364, 9.593], [4.519, 8.94, 9.618], [7.198, 3.047, 4.202], [2.205, 8.558, 7.229], [4.638, 5.837, 10.336], [4.56, 7.893, 2.534], [2.069, 1.016, 4.899], [0.038, 4.881, 4.219], [5.273, 9.668, 6.381]], "Ta": [[8.213, 8.988, 1.305], [10.4, 8.555, 3.486], [7.71, 5.858, 9.716], [2.869, 5.212, 2.689], [6.005, 4.727, 7.075], [1.34, 2.438, 7.828], [9.87, 6.876, 7.145], [5.378, 0.385, 3.163]], "Ti": [[10.372, 10.45, 6.757], [7.811, 9.263, 8.275], [10.044, 1.592, 2.554], [7.76, 9.799, 4.635], [0.438, 4.632, 0.33], [5.392, 1.707, 9.265], [7.407, 6.673, 4.239], [8.996, 4.042, 7.325], [2.613, 5.572, 8.028], [4.561, 2.198, 6.265]]}}, "run_times": ["melt and quench on the learned potential PET-MAD-S 1.6 (with VASP's single points, to correct its pressure), 6 runs (98 to 101 atoms): 4,582 to 9,138 s each on 4 vCPUs (AMD EPYC).", "r²SCAN+rVV10 relaxation in VASP, 6 runs (98 to 101 atoms): 620 to 3,118 s each on 16 vCPUs (AMD EPYC, Intel Xeon).", "r²SCAN response to a field in VASP, 4 runs (98 to 101 atoms): 882 to 2,465 s each on 16 vCPUs (AMD EPYC, Intel Xeon).", "r²SCAN+rVV10 force constants in VASP, 4 runs (98 to 101 atoms): 663 to 1,419 s each on 16 vCPUs (AMD EPYC, Intel Xeon).", "r²SCAN+rVV10 elastic constants in VASP, 6 runs (98 to 101 atoms): 934 to 3,015 s each on 16 vCPUs (AMD EPYC).", "HSE06 levels in VASP, 4 runs (98 to 101 atoms): 224 to 317 s each on 16 vCPUs (AMD EPYC).", "r²SCAN optical spectrum in VASP, 4 runs (98 to 101 atoms): 511 to 964 s each on 16 vCPUs (AMD EPYC, Intel Xeon)."]}